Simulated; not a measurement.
{"formula": "Ca(SH)I", "space_group": "P6_3mc", "property": "spin–orbit splittings at the band edges", "method": {"name": "r²SCAN with spin–orbit coupling", "program": "dft", "known_error": "In our tests on 11 semiconductors with no atom heavier than tellurium, r²SCAN's split-off energies were typically 5% under the measured ones (in Carrier and Wei, arXiv:cond-mat/0403409), while its gaps are usually too narrow, and its spin splittings have had only one test against measurement (Sakano et al., arXiv:1205.3005)."}, "notes": ["The bands, and so the gap, were made self-consistent with spin–orbit coupling, with no atom moved.", "The remaining notes are on the crystal's structure and ground state.", "The gap in r²SCAN+rVV10 is typically 20 to 30% too narrow, by our tests.", "With spin–orbit coupling a gap in r²SCAN+rVV10 is usually too narrow, so it needn't be nearer the real one than the gap without."], "values": {"r²SCAN_gap_without_the_coupling_eV": 4.1, "r²SCAN_gap_with_the_coupling_eV": 3.83, "valence_top_at": "Γ", "conduction_bottom_at": "M", "valence_spin_splitting_meV": 0, "valence_spin_splitting_coefficient_α_eV_Å": "under 0.05", "conduction_spin_splitting_meV": 0, "conduction_spin_splitting_coefficient_α_eV_Å": "under 0.05"}, "structure": {"cell": {"a": 4.449, "c": 12.577}, "sites": [["Ca", "2b", "1/3", "2/3", 0], ["H", "2a", 0, 0, 0.1948], ["S", "2a", 0, 0, 0.088], ["I", "2b", "1/3", "2/3", 0.3472]], "relaxed_in": "r²SCAN+rVV10", "starting_structure": "a calculated one, made by putting other elements into a structure from the Materials Project or the Crystallography Open Database and relaxing it with the learned potential PET-OMat"}, "ground_state": {"method": "r²SCAN+rVV10", "program": "dft", "energy_above_hull_meV_per_atom": 15, "magnetic_order": "none"}, "notes_on_the_results": {"notes": ["Without the coupling, neither edge is a threefold level that lies clear of the other bands, so no split-off energy is given.", "Spins at the valence edge: the band's two branches lie within 1 meV of each other. Near Γ they have no splitting that is linear in k, or one with a coefficient under 0.05 eV Å.", "Spins at the conduction edge: the band's two branches lie within 1 meV of each other. Near M they have no splitting that is linear in k, or one with a coefficient under 0.05 eV Å. The fit gives about 0.008, which is too small to be resolved here."]}, "run_times": {"this_property": ["r²SCAN single point, 2 runs (8 atoms): 7 s (50 k-points) and 12 s (243 k-points) on 4 vCPUs (Intel Xeon).", "r²SCAN single point with band energies, 3 runs (8 atoms, 50 k-points): from 10 s (bands at 10 k-points) to 20 s (bands at 46 k-points) on 4 vCPUs (Intel Xeon), summing to 44 s.", "r²SCAN+SOC single point with band energies (8 atoms, 50 k-points, with a search for the band edges over many further k-points): 17 s on 16 vCPUs (Intel Xeon).", "Together these used 8.7 vCPU-minutes."]}}